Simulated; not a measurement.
{"formula": "K3SmAs2S8", "space_group": "C2/c", "property": "relaxed structure and ground state", "method": {"name": "PBEsol", "program": "VASP 6.6.1", "in_general": "The crystal is relaxed with density functional theory in VASP, a plane-wave PAW code, using PBEsol, a GGA functional, with spin. DFT starts from a learned potential's guess (PET-MAD or PET-OMat) where that lies near the starting structure, and from the starting structure too where the guess goes far. A few collinear magnetic orders are tried wherever a moment survives, and the relaxation keeps the starting symmetry unless such an order lowers it. All this is at 0 K, for perfectly ordered crystals, without zero-point energy, spin–orbit coupling, a Hubbard U or long-range dispersion forces. VASP gives the energies, forces and stresses, and our own optimiser moves the atoms and the cell, with the stress corrected for the finite cutoff.", "caveats": ["Sm's empty 4f level may really lie below the conduction band, and narrow the gap.", "Holding 4f in the core can leave false steps in formation energy against La and Lu, which keep it in the valence. We haven't measured them in PBEsol. A frozen 4f shell overstates the lanthanides' contraction. In our r²SCAN tests against measured cells, insulators' volumes were typically 2% too large with Pr or Nd and 1 to 2% too small with Dy to Tm, against 0.5% too large with Y, La or Lu.", "Our PAW files hold the 4f electrons of Sm in the core, as those of a trivalent ion, so its 4f moments and levels are left out unless a method treats that shell by name."]}, "notes": ["Sm is calculated as trivalent, with its 4f electrons held in the core, so their moment and levels are left out.", "Holding 4f in the core can leave false steps in formation energy against La and Lu, which keep it in the valence. We haven't measured them in PBEsol. A frozen 4f shell overstates the lanthanides' contraction. In our r²SCAN tests against measured cells, insulators' volumes were typically 2% too large with Pr or Nd and 1 to 2% too small with Dy to Tm, against 0.5% too large with Y, La or Lu. Sm's empty 4f level may really lie below the conduction band, and narrow the gap."], "structure": {"cell": {"a": 10.328, "b": 18.838, "c": 8.887, "beta": 117.5}, "sites": [["K", "4a", 0, 0, 0], ["K", "4e", 0, 0.2429, 0.25], ["K", "4e", 0, 0.4962, 0.25], ["Sm", "4e", 0, 0.7432, 0.25], ["As", "8f", 0.2172, 0.3761, 0.1016], ["S", "8f", 0.0175, 0.3565, 0.5253], ["S", "8f", 0.1838, 0.178, 0.6538], ["S", "8f", 0.2013, 0.1736, 0.0607], ["S", "8f", 0.2466, 0.0118, 0.8729]], "relaxed_in": "PBEsol", "starting_structure": "a measured one from the Crystallography Open Database", "before_relaxation": {"space_group": "C2/c", "cell": {"a": 10.374, "b": 18.823, "c": 8.848, "beta": 117.01}, "sites": [["K", "4a", 0, 0, 0], ["K", "4e", 0, 0.2362, 0.25], ["K", "4e", 0, 0.495, 0.25], ["Sm", "4e", 0, 0.743, 0.25], ["As", "8f", 0.218, 0.3769, 0.104], ["S", "8f", 0.0129, 0.3562, 0.5177], ["S", "8f", 0.1835, 0.1768, 0.6524], ["S", "8f", 0.2008, 0.1718, 0.0593], ["S", "8f", 0.2461, 0.0115, 0.8716]]}}, "values": {"volume_Å3_per_atom": 27.38, "density_g_per_cm3": 2.92, "formation_energy_eV_per_atom": -0.924, "band_gap_eV": 1.65, "least_direct_gap_eV": 1.77, "magnetic_order_without_4f_moments": "none"}, "measured": ["Measured at 220 K: a = 10.374 Å, b = 18.823 Å, c = 8.848 Å and β = 117.01° (Wu et al., Inorganic Chemistry, 2006; COD 4332844). The relaxed volume is 0.4% smaller. In the measured cell, the relaxed fractional coordinates put every atom within 0.13 Å of its measured place."], "notes_on_the_results": {"notes": ["Relaxed K₃SmAs₂S₈: space group C2/c, 28 atoms in the primitive cell, 27.38 Å³ per atom, 2.92 g/cm³", "Neighbours: K1 has 8 S (2 at 3.12, 2 at 3.24 and 4 at 3.78 Å). K2 and K3 have 8 S at 3.17 to 3.54 Å. Sm has 8 S at 2.81 to 3.05 Å. As has 4 S (1 at 2.14, 2 at 2.18 and 1 at 2.19 Å) [AsS₄ tetrahedron, angles 105 to 113°]. S1 and S2 have 1 As at 2.18 Å, 1 Sm at 2.81 to 2.83 Å and 3 K at 3.19 to 3.78 Å. S3 has 1 As at 2.19 Å, 2 Sm at 3.02 and 3.05 Å and 2 K at 3.48 and 3.78 Å. S4 has 1 As at 2.14 Å and 4 K at 3.12 to 3.27 Å. The shortest K–As distance is 3.76 Å.", "DFT ends in this structure both from the starting structure and from a learned potential's guess.", "Formation energy: −0.924 eV per atom, from bcc K (space group Im-3m), rhombohedral Sm (space group R-3m), grey As (space group R-3m) and orthorhombic S₈ (space group Fddd).", "Magnetism: no moments survive from a start with parallel spins. Sm's 4f moment is left out, since its 4f electrons are held in the core.", "Band gap (PBEsol): 1.65 eV, indirect, from the zone-boundary point k = (0, 1, 0) to Γ. The least direct gap is 1.77 eV, at the zone-boundary point k = (0, 1, 0). Here k is in the reciprocal axes of the conventional cell."]}, "run_times": {"this_calculation": ["The learned potential PET-OMat, first guess at the structure, which DFT may not use (28 atoms): 13 s on 4 vCPUs (AMD EPYC).", "VASP, PBEsol single point, 3 runs (28 atoms): from 65 s (6 k-points, spin-polarised, light settings) to 2.3 min (36 k-points) on 32 vCPUs (Intel Xeon), summing to 4.6 min.", "The learned potential PET-OMat, finite-difference Hessian to precondition DFT's relaxation, 2 runs (28 atoms): 15 to 18 s each on 4 vCPUs (AMD EPYC).", "VASP, PBEsol relaxation, 2 runs (28 atoms): 2.6 min (4 k-points, 3 steps) and 3.1 min (6 k-points, 4 steps) on 32 vCPUs (AMD EPYC).", "VASP, PBEsol single point with band energies (28 atoms, 16 k-points, bands at 55 k-points): 6.7 min on 32 vCPUs (AMD EPYC).", "Together these used 9.2 vCPU-hours."]}}